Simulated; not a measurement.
{"material": "amorphous SiO₂/largely crystalline HfO₂ with an oxide layer of 50% V and 50% Zr", "family": "dipole layers between amorphous silica and largely crystalline hafnia", "design": {"dopant": "V", "codopant": "Zr", "share": 50}, "added_cations_1e14_per_cm2": {"V": 3.63, "Zr": 3.63}, "method": "Learned potentials made this structure. NEP89 quenched the two films, and PET-MAD relaxed them, and then, with every mass set to 25 u, melted the middle of the stack at 5000 K, held it at 3200 K for 4.5 ps, cooled it to 1400 K in 9 ps and then to 100 K, and relaxed it. r²SCAN at 500 eV (PAW, Γ point, dipole correction) then relaxed it for up to 12 steps, towards 0.12 eV/Å. Atoms tagged 0 stayed where the potentials put them, and those tagged 2 moved as one body. The undoped stacks' and crystalline oxides' values were calculated beforehand in the DFT code, with the same PAW files. A threshold shift is the vacuum step of a blank, which is the same stack with a layer of HfO₂, less this stack's.", "check_against_measurements": "This method missed its check: for six elements, differences between mean shifts were 0.32 V off, where 0.25 was allowed and predicting no change gives 0.44. That supports a large change's direction, and not its size. The other quantities are unchecked. No measured shift was compared for V. No measured shift was compared for Zr.", "limits": "There is no silicon channel, gate metal or fixed charge, and the layer was put at the interface by hand. The potentials have no explicit long-range electrostatics. PET-MAD's energies favour large dipoles more than r²SCAN's do, so it probably exaggerates differences between layers. The slab's free faces can set its gap. The melt's height is fixed by an assumed volume for each oxide, which the added thickness mostly repeats.", "note": "This is one small glass. Its step scatters from glass to glass by 0.6 to 1.2 V, depending on the layer, so only the mean of many is a prediction. A state's shares are as the DFT code divides it among the atoms, and another division would give other shares.", "zero_of_the_shifts": "The blank only adds HfO₂ to HfO₂, which should shift nothing, yet its vacuum step lies 0.26 ± 0.05 V from that of the stack with no layer, for an unknown cause. So the zero of these shifts is unsure by about that much, and those from the blank were mostly more negative than the measured ones. This layer's mean shift is negative from the blank and positive from the stack with no layer, so the calculation doesn't show which way it moves a threshold.", "threshold_shift_of_all_cells_V": {"mean": -0.211, "standard_error": 0.069, "cells": 127, "mean_from_the_stack_with_no_layer": 0.052}, "r2SCAN": {"vacuum_step_hafnia_less_silica_eV": -1.338, "slab_gap_eV": 1.955, "highest_filled_state_shares": {"Si": 0.0, "O": 0.93, "Hf": 0.06, "Zr": 0.0, "V": 0.0}, "lowest_empty_state_shares": {"Si": 0.0, "O": 0.26, "Hf": 0.03, "Zr": 0.0, "V": 0.72}, "threshold_shift_V": -0.035, "largest_force_left_eV_per_angstrom": 0.117, "dopants": {"V": {"effective_coordination_number": 3.91, "oxygen_bond_angstrom": 1.723, "share_of_its_oxygens_on_Si": 0.24, "share_of_its_oxygens_on_Hf": 0.71}, "Zr": {"effective_coordination_number": 4.42, "oxygen_bond_angstrom": 2.016, "share_of_its_oxygens_on_Si": 0.56, "share_of_its_oxygens_on_Hf": 0.39}}, "Si_O_Si_bridges": 39, "oxygens_on_one_Si": 18, "O_O_bonds": 0}, "structure_from_the_learned_potentials": {"cell_angstrom": [10.5, 10.5, 30.0], "elements": "Si Si Si O Si O Si O O O O Si Si Si Si O O Si O Si Si O O Si O Si O O Si O O Si O Si O Si Si O Si Si Si O O O O O O O O Si O O O O Si O O O O O O O O O O O O O O O O O O Hf Hf O O O O O O O O O Hf O O O O O O O O Hf O O O Hf O Hf O O Hf O Hf Hf Hf O O O Hf O O Hf Hf O O Hf O O Hf Hf O O O Hf Hf O O Hf Hf O Hf O O O O Hf Hf O O Hf O O Zr V Zr O Zr O O O O O V V O O Zr O V O O O O O O O O O", "tags": "10111100011101110101110110100110100001000111000001010100100100000101011121111211211122212221211122121122112222222211222211212111121121211212122111111111111111111111111111", "positions_angstrom": [[2.871, 6.606, 11.57], [4.583, 10.281, 6.374], [5.602, 5.26, 12.278], [0.215, 7.248, 16.005], [8.489, 10.134, 17.605], [8.372, 3.836, 10.322], [7.96, 3.932, 8.759], [3.571, 0.845, 5.616], [2.392, 4.998, 7.878], [2.136, 3.052, 13.217], [5.936, 7.044, 9.878], [8.624, 6.205, 12.272], [2.43, 1.911, 6.132], [4.032, 0.512, 11.51], [4.486, 3.129, 10.628], [3.093, 0.75, 10.186], [4.439, 0.126, 7.976], [1.749, 3.822, 11.866], [9.932, 1.533, 7.632], [9.195, 3.421, 11.657], [9.374, 9.98, 10.924], [4.372, 6.353, 12.299], [4.771, 2.489, 9.154], [1.814, 7.479, 15.812], [5.444, 4.379, 10.917], [3.667, 1.329, 8.778], [3.135, 6.404, 9.977], [2.744, 3.464, 5.704], [8.448, 7.494, 6.93], [9.171, 7.097, 13.522], [3.073, 0.339, 12.826], [3.612, 7.319, 6.661], [1.827, 5.44, 12.084], [7.721, 10.218, 6.192], [0.664, 5.128, 6.012], [2.115, 6.365, 8.709], [6.062, 6.389, 8.399], [10.18, 10.213, 12.3], [2.249, 4.91, 6.253], [8.604, 1.15, 8.486], [9.87, 1.815, 6.028], [2.913, 3.501, 10.76], [10.394, 8.928, 10.184], [9.061, 6.748, 10.816], [9.361, 3.34, 5.691], [0.924, 1.578, 5.563], [7.606, 2.42, 8.301], [9.434, 7.773, 8.208], [8.337, 8.736, 5.89], [9.994, 7.458, 9.67], [4.711, 6.505, 7.539], [4.853, 1.934, 11.727], [7.852, 10.403, 7.805], [7.922, 9.287, 11.087], [9.651, 4.77, 6.434], [9.295, 4.494, 8.007], [0.678, 6.41, 9.42], [6.132, 10.405, 5.847], [3.072, 6.178, 5.604], [9.117, 4.733, 12.629], [4.128, 8.732, 6.074], [7.008, 7.414, 7.624], [8.808, 6.131, 6.1], [6.715, 4.896, 8.389], [2.352, 7.602, 7.67], [2.729, 6.12, 15.964], [8.712, 0.802, 5.449], [2.284, 8.077, 11.845], [2.51, 1.845, 7.76], [9.106, 0.807, 9.992], [6.965, 6.214, 12.222], [0.292, 3.261, 11.368], [8.575, 1.714, 24.478], [2.944, 6.892, 20.417], [3.006, 0.038, 20.461], [4.292, 7.131, 18.909], [1.952, 8.211, 14.416], [8.544, 3.465, 22.524], [0.889, 4.847, 17.209], [1.37, 6.872, 18.993], [0.89, 8.7, 24.551], [4.533, 8.849, 20.913], [3.604, 4.45, 18.298], [9.299, 3.66, 18.671], [4.699, 5.202, 23.008], [8.578, 8.706, 24.487], [8.542, 10.453, 22.532], [9.789, 4.757, 20.953], [5.819, 3.455, 22.711], [3.329, 1.706, 24.49], [8.548, 6.964, 22.522], [4.275, 1.732, 20.764], [0.574, 6.958, 22.722], [3.062, 3.394, 20.436], [1.47, 3.308, 19.04], [1.904, 5.146, 20.717], [3.33, 8.697, 24.478], [7.288, 6.955, 24.104], [9.117, 0.823, 18.571], [9.955, 5.21, 23.009], [6.158, 5.19, 16.974], [4.136, 10.065, 18.658], [7.283, 3.46, 24.104], [3.296, 6.936, 22.53], [8.174, 0.083, 20.468], [0.411, 8.649, 19.232], [9.955, 8.705, 23.021], [3.289, 10.459, 22.533], [3.29, 3.446, 22.524], [3.328, 5.193, 24.484], [9.955, 1.708, 23.016], [0.888, 1.708, 24.546], [0.885, 5.208, 24.542], [7.286, 10.457, 24.112], [5.454, 5.322, 18.829], [7.196, 8.598, 20.795], [0.567, 3.458, 22.725], [2.039, 10.453, 24.121], [6.139, 8.703, 24.536], [0.568, 10.455, 22.738], [8.128, 3.418, 20.442], [2.577, 1.654, 14.508], [6.134, 5.206, 24.533], [2.029, 8.696, 20.627], [8.575, 5.214, 24.475], [0.359, 5.093, 19.343], [5.69, 8.62, 19.315], [7.272, 5.384, 20.831], [7.164, 9.886, 18.6], [2.038, 6.95, 24.115], [6.572, 9.553, 15.046], [1.802, 1.65, 20.817], [4.698, 1.707, 23.014], [9.352, 6.839, 19.597], [6.136, 1.713, 24.537], [5.978, 0.785, 14.249], [2.591, 3.184, 15.952], [4.706, 8.701, 23.011], [0.382, 1.696, 19.336], [5.814, 10.456, 22.727], [1.38, 10.499, 18.91], [2.039, 3.454, 24.113], [5.82, 6.952, 22.713], [4.453, 5.087, 20.763], [7.727, 4.054, 17.099], [3.714, 9.685, 17.009], [1.422, 9.52, 13.02], [6.398, 8.552, 13.426], [6.854, 2.49, 13.818], [8.007, 10.49, 16.134], [8.797, 5.388, 15.883], [5.788, 4.183, 13.46], [9.818, 9.184, 20.778], [5.152, 8.972, 16.433], [9.127, 6.918, 15.306], [2.476, 4.599, 16.877], [6.801, 6.946, 19.007], [9.585, 8.977, 17.768], [6.266, 8.323, 11.424], [8.354, 2.318, 12.497], [7.933, 6.916, 20.513], [3.496, 0.546, 16.1], [4.95, 9.757, 11.239], [7.879, 7.899, 15.741], [9.635, 1.736, 20.881], [6.715, 3.71, 18.942], [7.528, 2.829, 15.61], [2.364, 8.562, 16.95], [1.145, 0.464, 14.524], [7.135, 1.677, 20.712]]}, "structure_after_r2SCAN": {"cell_angstrom": [10.5, 10.5, 30.0], "elements": "Si Si Si O Si O Si O O O O Si Si Si Si O O Si O Si Si O O Si O Si O O Si O O Si O Si O Si Si O Si Si Si O O O O O O O O Si O O O O Si O O O O O O O O O O O O O O O O O O Hf Hf O O O O O O O O O Hf O O O O O O O O Hf O O O Hf O Hf O O Hf O Hf Hf Hf O O O Hf O O Hf Hf O O Hf O O Hf Hf O O O Hf Hf O O Hf Hf O Hf O O O O Hf Hf O O Hf O O Zr V Zr O Zr O O O O O V V O O Zr O V O O O O O O O O O", "tags": "10111100011101110101110110100110100001000111000001010100100100000101011121111211211122212221211122121122112222222211222211212111121121211212122111111111111111111111111111", "positions_angstrom": [[2.854, 6.682, 11.549], [4.583, 10.281, 6.374], [5.555, 5.326, 12.243], [0.009, 7.365, 16.013], [8.198, 10.267, 17.577], [8.333, 3.862, 10.331], [7.96, 3.932, 8.759], [3.571, 0.845, 5.616], [2.392, 4.998, 7.878], [2.155, 3.128, 13.126], [5.918, 7.061, 9.866], [8.577, 6.247, 12.256], [2.43, 1.911, 6.132], [4.028, 0.587, 11.515], [4.439, 3.195, 10.588], [3.072, 0.788, 10.193], [4.439, 0.126, 7.976], [1.722, 3.902, 11.798], [9.932, 1.533, 7.632], [9.154, 3.468, 11.673], [9.345, 9.983, 10.911], [4.35, 6.441, 12.278], [4.771, 2.489, 9.154], [1.6, 7.62, 15.802], [5.385, 4.453, 10.878], [3.667, 1.329, 8.778], [3.137, 6.451, 9.966], [2.744, 3.464, 5.704], [8.448, 7.494, 6.93], [9.064, 7.169, 13.508], [3.085, 0.386, 12.833], [3.612, 7.319, 6.661], [1.808, 5.515, 12.05], [7.721, 10.218, 6.192], [0.664, 5.128, 6.012], [2.115, 6.365, 8.709], [6.062, 6.389, 8.399], [10.128, 10.272, 12.283], [2.249, 4.91, 6.253], [8.604, 1.15, 8.486], [9.87, 1.815, 6.028], [2.864, 3.573, 10.67], [10.385, 8.936, 10.189], [9.064, 6.755, 10.81], [9.361, 3.34, 5.691], [0.924, 1.578, 5.563], [7.606, 2.42, 8.301], [9.434, 7.773, 8.208], [8.337, 8.736, 5.89], [9.995, 7.464, 9.666], [4.711, 6.505, 7.539], [4.802, 2.037, 11.727], [7.852, 10.403, 7.805], [7.912, 9.266, 11.092], [9.651, 4.77, 6.434], [9.295, 4.494, 8.007], [0.678, 6.414, 9.42], [6.132, 10.405, 5.847], [3.072, 6.178, 5.604], [9.064, 4.781, 12.643], [4.128, 8.732, 6.074], [7.008, 7.414, 7.624], [8.808, 6.131, 6.1], [6.715, 4.896, 8.389], [2.352, 7.602, 7.67], [2.533, 6.283, 15.961], [8.712, 0.802, 5.449], [2.293, 8.159, 11.82], [2.51, 1.845, 7.76], [9.082, 0.812, 9.993], [6.926, 6.258, 12.19], [0.249, 3.343, 11.353], [8.232, 1.86, 24.442], [2.634, 7.035, 20.378], [2.679, 0.172, 20.428], [3.981, 7.269, 18.861], [1.765, 8.298, 14.384], [8.201, 3.611, 22.487], [0.679, 4.925, 17.157], [1.061, 7.01, 18.94], [0.547, 8.846, 24.515], [4.194, 8.973, 20.873], [3.318, 4.537, 18.239], [8.993, 3.824, 18.618], [4.356, 5.348, 22.972], [8.235, 8.852, 24.451], [8.199, 10.6, 22.495], [9.483, 4.894, 20.905], [5.476, 3.602, 22.675], [2.986, 1.853, 24.454], [8.204, 7.11, 22.486], [3.94, 1.868, 20.722], [0.231, 7.105, 22.686], [2.74, 3.532, 20.412], [1.155, 3.436, 19.035], [1.59, 5.294, 20.679], [2.987, 8.844, 24.442], [6.945, 7.102, 24.068], [8.804, 0.973, 18.525], [9.612, 5.356, 22.973], [5.877, 5.331, 16.913], [3.874, 10.208, 18.63], [6.94, 3.606, 24.068], [2.952, 7.082, 22.494], [7.847, 0.231, 20.436], [0.098, 8.78, 19.217], [9.612, 8.851, 22.985], [2.946, 10.605, 22.497], [2.947, 3.593, 22.488], [2.985, 5.339, 24.448], [9.612, 1.854, 22.98], [0.545, 1.854, 24.51], [0.542, 5.354, 24.506], [6.943, 10.604, 24.076], [5.14, 5.464, 18.754], [6.86, 8.733, 20.783], [0.224, 3.604, 22.689], [1.696, 10.6, 24.085], [5.796, 8.849, 24.499], [0.225, 10.601, 22.702], [7.821, 3.565, 20.406], [2.527, 1.76, 14.455], [5.791, 5.353, 24.497], [1.695, 8.83, 20.606], [8.232, 5.36, 24.439], [0.061, 5.226, 19.303], [5.39, 8.742, 19.296], [6.966, 5.531, 20.837], [6.868, 9.996, 18.556], [1.695, 7.096, 24.079], [6.333, 9.605, 15.016], [1.466, 1.773, 20.805], [4.355, 1.853, 22.978], [9.048, 6.986, 19.589], [5.793, 1.859, 24.501], [5.802, 0.845, 14.179], [2.422, 3.339, 15.831], [4.363, 8.848, 22.975], [0.077, 1.821, 19.312], [5.471, 10.603, 22.691], [1.083, 10.63, 18.885], [1.696, 3.6, 24.076], [5.477, 7.098, 22.677], [4.132, 5.23, 20.707], [7.44, 4.175, 17.063], [3.489, 9.826, 16.986], [1.385, 9.614, 12.968], [6.252, 8.589, 13.4], [6.732, 2.533, 13.763], [7.73, 10.593, 16.093], [8.567, 5.493, 15.859], [5.708, 4.256, 13.429], [9.483, 9.331, 20.74], [4.888, 9.052, 16.393], [8.94, 7.013, 15.286], [2.26, 4.725, 16.794], [6.497, 7.071, 18.992], [9.3, 9.116, 17.734], [6.213, 8.362, 11.403], [8.311, 2.366, 12.512], [7.624, 7.055, 20.499], [3.373, 0.72, 16.104], [4.991, 9.878, 11.2], [7.693, 8.002, 15.695], [9.301, 1.881, 20.838], [6.42, 3.887, 18.912], [7.277, 2.922, 15.589], [2.1, 8.755, 16.905], [1.09, 0.585, 14.438], [6.808, 1.826, 20.656]]}, "run_times": ["melt and quench of 2 cells with the learned potential PET-MAD, 64 runs (170 atoms): 2,926 to 6,431 s each on 4 vCPUs (AMD EPYC, Intel Xeon).", "r²SCAN relaxation, 128 runs (170 atoms): 110 to 1,240 s each on 16 vCPUs (AMD EPYC, Intel Xeon).", "HSE06 single point, 3 runs (170 atoms): 637 to 2,384 s each on 16 vCPUs (AMD EPYC, Intel Xeon)."]}